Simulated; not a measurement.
{"formula": "Sr3La4O9", "space_group": "R3", "property": "piezoelectric response", "method": {"name": "r²SCAN, from the Berry phases and stresses of strained cells, the Born charges and the vibrations at Γ, at 0 K", "program": "dft", "known_error": "In our tests of r²SCAN on three crystals like wurtzite, d₃₃ was 2 to 20% from the measured one, and a soft crystal's coefficients, or those whose electrons' and atoms' parts largely cancel, can be much further off."}, "notes": ["The coefficients are the independent ones of one domain, in Voigt's notation, with x along a and y in the plane of a and b. e is for a held strain, and d for a free crystal. Both change sign in the inverted crystal.", "The remaining notes are on the crystal's structure and ground state.", "The gap in r²SCAN is typically 20 to 30% too narrow, by our tests."], "caution": "Some of these results are doubtful; see the notes after them.", "values": {"largest_longitudinal_e_C_per_m2": null, "largest_longitudinal_d_pC_per_N": null, "largest_shear_d_pC_per_N": null, "size_of_hydrostatic_d_pC_per_N": null, "largest_longitudinal_g_mV_m_per_N": null, "largest_thickness_coupling_k2_percent": null, "largest_shear_thickness_coupling_k2_percent": null, "largest_clamped_film_e31f_C_per_m2": null, "largest_harvesting_figure_GPa": null, "e_C_per_m2": null, "d_pC_per_N": null}, "structure": {"cell": {"a": 6.197, "c": 26.864}, "sites": [["Sr", "3a", 0, 0, 0], ["Sr", "3a", 0, 0, 0.1804], ["Sr", "3a", 0, 0, 0.5676], ["La", "3a", 0, 0, 0.3085], ["La", "3a", 0, 0, 0.4365], ["La", "3a", 0, 0, 0.7412], ["La", "3a", 0, 0, 0.8727], ["O", "9b", 0.0002, 0.6186, 0.1522], ["O", "9b", 0.0206, 0.6443, 0.0376], ["O", "9b", 0.0496, 0.3376, 0.9239]], "relaxed_in": "r²SCAN", "starting_structure": "a calculated one from the Alexandria database"}, "ground_state": {"method": "r²SCAN", "program": "dft", "energy_above_hull_meV_per_atom": 113, "magnetic_order": "none"}, "notes_on_the_results": {"notes": ["The numbers that follow are only as calculated, and are too unsure to count as results. A small error in the forces would change the coefficients e by more than a quarter, mostly through the vibration at 40 cm⁻¹. That vibration's kinetic energy is 57% O, 24% La and 19% Sr.", "Piezoelectric stress coefficients, with x along a and y in the plane of a and b: e₁₁ = 0.71, e₁₄ = −0.29, e₁₅ = −1.38, e₂₂ = −0.39, e₃₁ = −0.01 and e₃₃ = −0.32 C/m². Strain coefficients, for a free crystal, as calculated but too unsure to count: d₁₁ = 27.1, d₁₄ = −32.6, d₁₅ = −130, d₂₂ = −20.1, d₃₁ = 0.5 and d₃₃ = −2.2 pC/N.", "Elastic constants, with the atoms free and no field: C₁₁ = 150, C₁₂ = 85.8, C₁₃ = 57.9, C₃₃ = 171, C₄₄ = 15.7, C₁₄ = 8.4 and C₁₅ = 5.8 GPa.", "The longitudinal e is largest in size along (x, y, z) = (0.30, 0.82, 0.49), at −1.60 C/m². Of that, −0.09 comes from the electrons with the atoms held, and −1.51 from the atoms' shifts, to which the vibration at 40 cm⁻¹ (57% O, 24% La and 19% Sr, by kinetic energy) gives −1.69.", "The coupling k² of a plate's longitudinal thickness vibration is too unsure to count as a result, since a strain or a vibration is so soft that a small error in its stiffness would change it by more than a quarter. A shear thickness vibration's k² is too unsure to count as a result, since a small error in the forces would change it by more than a quarter.", "A clamped film's transverse coefficient e₃₁,f is too unsure to count as a result, since a small error in the forces would change it by more than a quarter.", "The strain coefficients d are too unsure to count one by one, since together they would change by more than a quarter with C₁₁, C₂₂, … C₆₆ each 1 GPa stiffer and the vibrations stiffer by their likely error. Most of that change comes from the vibrations, the lowest of which is at 40 cm⁻¹. So stiffened, the largest longitudinal d would be 32.0 pC/N, a plate's largest voltage coefficient g would be 96.1 mV m/N and the largest shear coefficient would be 66.2 pC/N. The hydrostatic coefficient, which is the polarisation that an equal pressure on all sides gives, is less sensitive, and is 1.2 pC/N in size. For a field along the polar axis, in whichever sense gives the larger result, the least of the three principal strain coefficients is −0.5 pC/N. That is no further from zero than its error of 0.8 pC/N, so its sign isn't settled.", "Those oversensitive figures came out as follows: the longitudinal k² 6.1%, the shear k² 38.0%, e₃₁,f 3.05 C/m², e₃₁,f²/ε 20.6 GPa, the largest longitudinal d 70.8 pC/N, a plate's largest g 142.4 mV m/N and the largest shear coefficient 146.5 pC/N.", "The remaining notes are on the crystal's structure and ground state.", "Another structure of this formula, one from the Materials Project in space group Cc, lies 74 meV per atom below the crystal."]}, "run_times": {"this_property": ["r²SCAN DFPT Γ-point phonons, permittivity and Born charges with their ground state (16 atoms, 32 k-points, further k-points of its own for the field's response): 62 s on 16 vCPUs (Intel Xeon).", "r²SCAN single point with Berry-phase polarisation, 3 runs (16 atoms, 4×4×4 k-mesh): 27 to 59 s each on 4 vCPUs (Intel Xeon), summing to 2.2 min.", "r²SCAN single point with Berry-phase polarisation, 2 runs (16 atoms, 4×4×4 k-mesh): 24 s each on 16 vCPUs (Intel Xeon).", "Together these used 38 vCPU-minutes."]}}